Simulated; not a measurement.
{"formula": "BaZrO3", "space_group": "Pm-3m", "property": "the elastic constants, and the bulk, shear and Young's moduli", "method": {"name": "small strains, starting from the crystal as relaxed in revTPSS", "program": "VASP 6.6.1", "run_in": "revTPSS", "as_run": ["VASP strained the relaxed crystal, in revTPSS."], "in_general": "The cell is strained slightly along each independent direction, its atoms are relaxed, and the elastic constants are read from the stresses, in the ground state's own method and magnetic order. The moduli are Hill's means for a dense polycrystal at 0 K. They say how a perfect crystal gives at first, and nothing of when it yields or breaks. Our DFT code, VASP or ABINIT gives the forces and stresses, and our own scripts fit the constants to them. Outside our DFT code they also relax the atoms, and they correct VASP's stress for its cutoff."}, "notes": ["VASP strained the relaxed crystal, in revTPSS."], "values": {"bulk_modulus_in_GPa": 159, "shear_modulus_in_GPa": 98, "Young's_modulus_in_GPa": 243}, "structure": {"cell": {"a": 4.208}, "sites": [["Ba", "1a", 0, 0, 0], ["Zr", "1b", 0.5, 0.5, 0.5], ["O", "3c", 0, 0.5, 0.5]], "relaxed_in": "revTPSS", "starting_structure": "a measured one from the Crystallography Open Database"}, "notes_on_the_results": {"notes": ["Elastic constants in GPa (atoms relaxed under strains of about 1%): C₁₁ = 316, C₁₂ = 79.9, C₄₄ = 86.0.", "A polycrystal, by Hill's mean: bulk modulus 159 GPa, shear modulus 97.7 GPa, Young's modulus 243 GPa, Poisson's ratio 0.24."]}, "run_times": {"this_calculation": ["The learned potential PET-OMat, finite-difference Hessian to precondition DFT's relaxation, 2 runs (5 atoms): 1 s each on 4 vCPUs (Intel Xeon).", "VASP, revTPSS relaxation in a fixed cell for the elastic constants, 2 runs (5 atoms, 256 k-points, 1 step): 69 to 70 s each on 4 vCPUs (AMD EPYC).", "Together these used 9.4 vCPU-minutes."]}}